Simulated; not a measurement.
{"formula": "MnSbS2Cl", "space_group": "Pnma", "property": "altermagnetism and spin splitting", "method": {"name": "r²SCAN+rVV10", "program": "dft", "known_error": "Its classing of a given order agreed with a second analysis for all 137 antiferromagnets in our tests, so it is as sure as the calculated order and structure."}, "notes": ["These values belong to the calculated collinear order, which may well not be the real one, and another order would have others.", "The values leave out spin–orbit coupling.", "The remaining notes are on the crystal's structure and ground state.", "Without a U, the gap in r²SCAN+rVV10 of a compound with moments on an open d shell can be several times too narrow.", "r²SCAN+rVV10 can choose the wrong magnetic order, or give one to a crystal that really has none."], "values": {"is_altermagnet": false, "largest_spin_moment_within_a_sphere_μB": 4.31, "best_other_order_less_best_altermagnet_meV_per_magnetic_atom": -6.1}, "structure": {"cell": {"a": 9.403, "b": 3.805, "c": 12.167}, "sites": [["Mn", "4c", 0.0004, 0.25, 0.2352], ["Sb", "4c", 0.3089, 0.25, 0.9638], ["S", "4c", 0.0522, 0.25, 0.6152], ["S", "4c", 0.2442, 0.25, 0.3227], ["Cl", "4c", 0.439, 0.25, 0.6124]], "relaxed_in": "r²SCAN+rVV10", "starting_structure": "a calculated one from the Materials Project"}, "ground_state": {"method": "r²SCAN+rVV10", "program": "dft", "energy_above_hull_meV_per_atom": 0, "magnetic_order": "antiferromagnetic"}, "notes_on_the_results": {"notes": ["In the calculated order, spins are opposed in all of the Mn–Mn pairs at 3.81 Å and in all at 4.72 Å. The real crystal's pattern can be another.", "It isn't an altermagnet, since a translation takes one spin's atoms to the other's, which makes the two spins' bands the same at every k-point. Of the orders that were searched, the best altermagnet lies 6.1 meV per Mn higher. That compares the best order of each sort on the structure and k-points of the search's rougher runs, and so leaves out what each gains by relaxing."]}}